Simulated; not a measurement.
{"formula": "Ti3SnO8", "space_group": "P2", "property": "band gap under pressure", "method": {"name": "r²SCAN, from cells of slightly less and more volume with the shape and atoms relaxed, at 0 K", "program": "dft", "known_error": "In our tests of r²SCAN on nine mostly stiff crystals without moments, the gap's dE/d ln V was on average 1.0 eV from the measured one and its dE/dP 7 meV per GPa, though a soft crystal's error per GPa can be many times that."}, "notes": ["The slopes leave out spin–orbit coupling, which can change them.", "The remaining notes are on the crystal's structure and ground state.", "The gap in r²SCAN is typically 20 to 30% too narrow, by our tests."], "structure": {"cell": {"a": 4.599, "b": 5.589, "c": 4.97, "beta": 90.49}, "sites": [["Ti", "1a", 0, 0, 0], ["Ti", "1b", 0, 0.658, 0.5], ["Ti", "1c", 0.5, 0.5131, 0], ["Sn", "1d", 0.5, 0.1578, 0.5], ["O", "2e", 0.2188, 0.9296, 0.6772], ["O", "2e", 0.2324, 0.7054, 0.175], ["O", "2e", 0.2651, 0.2091, 0.155], ["O", "2e", 0.2694, 0.4453, 0.6739]], "relaxed_in": "r²SCAN", "starting_structure": "a calculated one from the Alexandria database"}, "values": {"gap_slope_with_pressure_meV_per_GPa": 16.8, "gap_slope_with_log_volume_eV": -3.63, "least_direct_gap_slope_with_log_volume_eV": -3.14, "hydrostatic_bulk_modulus_GPa": 217}, "ground_state": {"method": "r²SCAN", "program": "dft", "energy_above_hull_meV_per_atom": 23, "band_gap_eV": 2.85, "band_gap_with_spin_orbit_eV": 2.85, "magnetic_order": "none"}, "notes_on_the_results": {"notes": ["With 2% less and more volume (steps of 0.02 in ln V), and the shape and atoms relaxed, the pressure changes by +4.52 and −4.15 GPa, which is a bulk modulus of 217 GPa. Each 1% of volume changes a by 0.30%, b by 0.42% and c by 0.28%, and the angles too.", "The r²SCAN gap changes by +73 meV when squeezed and by −72 meV when stretched, so dE/d ln V is −3.63 eV and dE/dP is 16.8 meV per GPa.", "The least direct gap changes by +64 meV when squeezed and by −61 meV when stretched, so its dE/d ln V is −3.14 eV and its dE/dP is 14.5 meV per GPa."]}, "run_times": {"this_property": ["r²SCAN relaxation in a fixed cell, 7 runs (12 atoms, 300 k-points): from 11 s (1 step) to 26 s (5 steps) on 16 vCPUs (AMD EPYC), summing to 2.2 min.", "r²SCAN single point with band energies, 3 runs (12 atoms, 72 k-points, bands at 74 k-points): 11 to 12 s each on 4 vCPUs (AMD EPYC), summing to 35 s.", "Together these used 38 vCPU-minutes."]}}